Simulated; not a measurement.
{"formula": "USnSe3", "space_group": "P2_1/m", "property": "refractive index and optical absorption", "method": {"name": "r²SCAN+rVV10 by independent particles, moved to HSE06's gap, without excitons, local fields, phonons or spin–orbit coupling", "program": "dft", "known_error": "We have no test on magnets, and in our tests on 54 other crystals with direct gaps over 1.2 eV, it missed the refractive index measured below the gap by 3% on average."}, "notes": ["Spin–orbit coupling, which is left out, splits a partly filled f shell, and may change the gap and this spectrum markedly.", "The onsets share the error of HSE06's gap. We have no test on such magnets, and in our tests on four magnetic dioxides of actinides HSE06 missed the measured gap by 0.3 eV on average.", "The remaining notes are on the crystal's structure and ground state.", "A partly filled 5f shell has several states in r²SCAN, and a calculation can end in one that is up to 0.1 eV per atom above the lowest, with another gap and another ranking of the magnetic orders.", "The ground state's moments on uranium are the spins alone, without the orbital moments that spin–orbit coupling brings. The real moments on uranium, and their order, may be quite different, or they may vanish.", "r²SCAN puts the filled 5f levels of uranium too high and the empty ones too low, so the real gap may be much wider than r²SCAN's.", "r²SCAN+rVV10 can choose the wrong magnetic order, or give one to a crystal that really has none."], "caution": "Some of these results are doubtful; see the notes after them.", "structure": {"cell": {"a": 8.231, "b": 4.002, "c": 8.8, "beta": 112.54}, "sites": [["U", "2e", 0.023, 0.25, 0.2386], ["Sn", "2e", 0.5727, 0.25, 0.3037], ["Se", "2e", 0.1535, 0.25, 0.61], ["Se", "2e", 0.1784, 0.25, 0.9894], ["Se", "2e", 0.6912, 0.25, 0.6427]], "relaxed_in": "r²SCAN+rVV10", "starting_structure": "a calculated one from the Alexandria database"}, "values": {"refractive_index_at_long_wavelengths": 3.47, "electronic_permittivity": 12.0, "refractive_index_at_589_nm": 3.66, "refractive_index_at_589_nm_by_polarisation": {"along b": 3.47, "at 15° from c": 3.51, "at 37° from a": 3.97}, "birefringence_at_long_wavelengths": 0.39, "birefringence_at_589_nm": 0.499, "abbe_number": null, "onset_of_direct_absorption_at_1_per_μm_eV": 1.18, "onset_above_band_gap_eV": 0.13, "onset_of_direct_absorption_at_10_per_μm_eV": 1.55, "direct_absorption_at_589_nm_per_μm": 15, "efficiency_of_an_ideal_solar_cell_0.5_μm_thick_by_direct_absorption_percent": 28.1}, "ground_state": {"method": "r²SCAN+rVV10", "program": "dft", "energy_above_hull_meV_per_atom": 38, "magnetic_order": "ferromagnetic", "kind_of_order_is_decided_in_this_method": false}, "notes_on_the_results": {"notes": ["Every transition is moved up by 0.92 eV, which makes the least direct gap 1.17 eV, as in HSE06. The band gap in HSE06 is 1.05 eV, and without a phonon or the flip of a spin nothing is absorbed between the two.", "The transition across r²SCAN+rVV10's least direct gap, at Γ, is weak: its Kane energy 2|p|²/m is 0.22 eV, as a mean over polarisations. The first transition at that point whose mean Kane energy is 1 eV or more lies 2.23 eV higher.", "Some polarisation reaches 1 per μm at 1.17 eV, and at 1.45 eV all of them do, a spread of 0.28 eV. The first polarisation lies along b and the last at 11° from c, 90° apart.", "Up to 8 eV, the mean ε₂, smoothed by 0.1 eV, has peaks of 6.7 at 1.7 eV and 14 at 4.6 eV.", "Light of 589 nm lies above the direct gap, so the index there is the real part of a complex one, which we haven't tested and which can change fast with the wavelength. The mean index rises by 0.1075 from 656 to 486 nm, for an Abbe number of 24.7, which doesn't count, since the crystal absorbs at or near those wavelengths.", "Sunlight (AM1.5G) offers 45.7 mA/cm² above the band gap of 1.05 eV, of which a film 500 nm thick on a mirror, with no reflection at its front, absorbs 40.4 by direct transitions. With only the radiative loss of a perfect absorber with that gap, a film's efficiency would be 28.1%. That is as uncertain as the absorption near the edge.", "The shift exceeds the gap that it corrects, so the strength of the absorption near the edge is uncertain. Where that absorption is strong, the index is uncertain too, even at long wavelengths. In a magnet one shift for all transitions is crude, and those within an ion's own shell, which colour many such crystals, are missing. With uranium, spin–orbit coupling could lower the edge by anything from almost nothing to about 1.2 eV, and no value from this spectrum is corrected for that. If p, d or f levels of uranium form a band edge, spin–orbit coupling mixes them, which can brighten a weak or forbidden transition, though not one that parity forbids, and can shrink the spread between polarisations. r²SCAN+rVV10 misplaces the f levels of uranium, so the transitions from or to them are unreliable.", "The remaining notes are on the crystal's structure and ground state.", "The magnetic order is undecided, since the states that were compared may fill their orbitals differently.", "An earlier run with moments ended about 21 meV per atom below the ground state that is given, in a state of the electrons that the final runs didn't find again. So the crystal's energy is probably too high by about that, and the differences between its magnetic orders are in doubt."]}, "run_times": {"this_property": ["HSE06 single point with band energies, 2 runs (10 atoms, 45 k-points, bands at 14 k-points, spin-polarised): 17 to 20 min each on 16 vCPUs (Intel Xeon).", "PBEsol+U single point, 2 runs (10 atoms, 12 k-points, spin-polarised): 13 to 54 s each on 4 vCPUs (Intel Xeon).", "PBEsol+U search for the lowest filling of the orbitals (10 atoms, 12 k-points, spin-polarised, light settings): 2.4 min on 4 vCPUs (Intel Xeon).", "r²SCAN+rVV10 single point with independent-particle optics, 2 runs (10 atoms, 144 k-points, spin-polarised): 2.6 min (1 k-point for the optics, 38 empty bands) and 12 min (73 empty bands, k·p interpolation between the k-points) on 16 vCPUs (Intel Xeon).", "Together these used 14 vCPU-hours."]}}